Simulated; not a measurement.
{"formula": "NbAl12", "space_group": "Im-3", "property": "Bader charges", "method": {"name": "r²SCAN, with Bader's analysis of the density", "program": "our DFT code", "known_error": "In our tests on over 100 crystals, our DFT code's and VASP's mean charges of an element differed by 0.01 e in the median, and by about 0.3 e at most, in perchlorates, where our DFT code's match a calculation with all the electrons."}, "notes": ["A Bader charge is not an oxidation state: in a salt it's usually smaller, and in an alloy it also counts how the atoms share the space.", "Our own script averages the atoms' charges, and gives any maximum of the density on a bond between two like atoms of a non-metal or metalloid to those atoms.", "Electrons between the atoms, as in an electride, count as an atom's unless the density has a maximum there."], "values": {"mean_charges_e": {"Nb": -1.29, "Al": 0.11}, "mean_basin_volumes_Å3": {"Nb": 22.6, "Al": 16.6}}, "structure": {"cell": {"a": 7.625}, "sites": [["Nb", "2a", 0, 0, 0], ["Al", "24g", 0, 0.1888, 0.3074]], "relaxed_in": "r²SCAN", "starting_structure": "a calculated one, made by putting other elements into a structure from the Materials Project or the Crystallography Open Database and relaxing it with the learned potential PET-OMat"}, "ground_state": {"method": "r²SCAN", "program": "our DFT code", "energy_above_hull_meV_per_atom": 84, "magnetic_order": "none"}, "run_times": {"this_property": ["Our DFT code, r²SCAN single point with Bader charges (13 atoms, 8×8×8 k-mesh): 3.3 min on 4 vCPUs (AMD EPYC)."]}}